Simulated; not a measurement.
{"formula": "La4RuSn8", "space_group": "Pmm2", "property": "Mössbauer parameters", "of": {"nucleus": "119Sn"}, "method": {"name": "r²SCAN", "program": "dft", "known_error": "In our tests its isomer shifts missed 27 measured ones by 0.12 mm/s on average, and its splittings were typically a quarter off, and too large for tin(II)."}, "notes": ["The parameters are for atoms at rest. Velocities are for the γ ray of 23.87 keV. The splitting has the sign of eQVzz, for the excited level's tabulated quadrupole moment Q of −132 mb (Stone, IAEA, INDC(NDS)-0833, 2021). A site's number counts its element's sites in the structure's order.", "The hyperfine field rests on the calculated magnetic order, leaves out its orbital and dipolar parts, and isn't given as a value. At Sb in Pd₂MnSb it was 15% too large (Phys. Rev. C 13, OSTI 7362589).", "The isomer shift is against CaSnO₃ or SnO₂, from the density at the nucleus by a straight line that is fitted to the measured shifts of 27 sites. How well it ranks similar crystals hasn't been tested.", "Spin–orbit coupling is left out, which can move the gradients at and beside Sn. In our tests it moved some heavy elements' by next to nothing, and Bi's in Bi₂Se₃ by over half.", "The gradients are those of the magnetic state, whose order, uneven filling of the orbitals or slight distortion can give a site a gradient or an asymmetry that the structure's symmetry forbids.", "Where the asymmetry is near 1, the signs and Vzz's axis say little."], "caution": "The crystal's structure or ground state is in some doubt; see the notes after the results.", "structure": {"cell": {"a": 4.53, "b": 4.649, "c": 17.593}, "sites": [["La", "1a", 0, 0, 0], ["La", "1b", 0, 0.5, 0.4924], ["La", "1c", 0.5, 0, 0.2011], ["La", "1d", 0.5, 0.5, 0.7048], ["Ru", "1a", 0, 0, 0.7911], ["Sn", "1a", 0, 0, 0.3506], ["Sn", "1a", 0, 0, 0.6438], ["Sn", "1b", 0, 0.5, 0.1545], ["Sn", "1b", 0, 0.5, 0.8616], ["Sn", "1c", 0.5, 0, 0.5368], ["Sn", "1c", 0.5, 0, 0.8625], ["Sn", "1d", 0.5, 0.5, 0.0413], ["Sn", "1d", 0.5, 0.5, 0.3428]], "relaxed_in": "r²SCAN", "starting_structure": "a calculated one from the Alexandria database"}, "values": {"sites": {"Sn1": {"isomer_shift_mm_per_s": 2.28, "quadrupole_splitting_mm_per_s": 1.62, "Vzz_1e21_V_per_m2": -19.5, "asymmetry": 0.08, "Vzz_axis": "along c", "contact_hyperfine_field_T": null}, "Sn2": {"isomer_shift_mm_per_s": 1.87, "quadrupole_splitting_mm_per_s": -0.75, "Vzz_1e21_V_per_m2": 9.09, "asymmetry": 0.1, "Vzz_axis": "along a", "contact_hyperfine_field_T": null}, "Sn3": {"isomer_shift_mm_per_s": 2.24, "quadrupole_splitting_mm_per_s": 1.74, "Vzz_1e21_V_per_m2": -20.2, "asymmetry": 0.51, "Vzz_axis": "along b", "contact_hyperfine_field_T": null}, "Sn4": {"isomer_shift_mm_per_s": 1.98, "quadrupole_splitting_mm_per_s": -2.52, "Vzz_1e21_V_per_m2": 30.3, "asymmetry": 0.12, "Vzz_axis": "along a", "contact_hyperfine_field_T": null}, "Sn5": {"isomer_shift_mm_per_s": 2.24, "quadrupole_splitting_mm_per_s": 1.66, "Vzz_1e21_V_per_m2": -19.6, "asymmetry": 0.33, "Vzz_axis": "along b", "contact_hyperfine_field_T": null}, "Sn6": {"isomer_shift_mm_per_s": 2.01, "quadrupole_splitting_mm_per_s": -2.68, "Vzz_1e21_V_per_m2": 32.3, "asymmetry": 0.03, "Vzz_axis": "along b", "contact_hyperfine_field_T": null}, "Sn7": {"isomer_shift_mm_per_s": 2.18, "quadrupole_splitting_mm_per_s": 1.53, "Vzz_1e21_V_per_m2": -16.6, "asymmetry": 0.84, "Vzz_axis": "along b", "contact_hyperfine_field_T": null}, "Sn8": {"isomer_shift_mm_per_s": 2.28, "quadrupole_splitting_mm_per_s": 1.82, "Vzz_1e21_V_per_m2": -21.9, "asymmetry": 0.1, "Vzz_axis": "along c", "contact_hyperfine_field_T": null}}, "mean_isomer_shift_mm_per_s": 2.13}, "ground_state": {"method": "r²SCAN", "program": "dft", "energy_above_hull_meV_per_atom": 54, "magnetic_order": "antiferromagnetic", "kind_of_order_is_decided_in_this_method": false}, "notes_on_the_results": {"notes": ["At Sn1 the calculation gives a contact hyperfine field of zero.", "At Sn2 the calculation gives a contact hyperfine field of size 0.1 T.", "At Sn3 the calculation gives a contact hyperfine field of size 0.3 T.", "At Sn4 the calculation gives a contact hyperfine field of size 1.2 T.", "At Sn5 the calculation gives a contact hyperfine field of size 0.1 T.", "At Sn6 the calculation gives a contact hyperfine field of size 1.6 T.", "At Sn7 the calculation gives a contact hyperfine field of size 5.1 T.", "At Sn8 the calculation gives a contact hyperfine field of size 0.1 T.", "By Löwdin's projections, Sn4's valence shell holds 1.39 s and 2.65 p electrons, of which the p orbital along the axis of Vzz holds 0.71 electrons, and the two across it 0.97 each on average; Sn6's valence shell holds 1.38 s and 2.61 p electrons, of which the p orbital along the axis of Vzz holds 0.70 electrons, and the two across it 0.96 each on average; Sn8's valence shell holds 1.50 s and 2.60 p electrons, of which the p orbital along the axis of Vzz holds 1.05 electrons, and the two across it 0.78 each on average. These counts move charge from anions to cations, so they compare only between sites with like neighbours, and to about 0.03 electron. In our tests such counts followed large changes of a gradient, but not always those of about 10%. In a few test crystals an s electron was worth about +3.6 mm/s of shift, and a p electron −0.4.", "The remaining notes are on the crystal's structure and ground state.", "The magnetic order is undecided, since the lowest states are too close to rank with confidence. Only some starts reach its moments, and DFT often gives such a metal moments that the real one lacks, so this one's may not be real."]}, "run_times": {"this_property": ["r²SCAN single point with electric field gradients, 2 runs (26 atoms, spin-polarised): 2.9 min (80 k-points) and 3.6 min (128 k-points) on 16 vCPUs (AMD EPYC).", "r²SCAN single point (26 atoms, 128 k-points, spin-polarised): 4.5 min on 16 vCPUs (AMD EPYC).", "Together these used 2.9 vCPU-hours."]}}